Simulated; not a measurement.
{"formula": "Y3In3HfSe8", "space_group": "R-3m", "property": "lattice thermal conductivity", "of": {"temperature_K": 600}, "method": {"name": "the phonons' Boltzmann equation with three-phonon, four-phonon and isotope scattering, and wave-like tunnelling between branches, on forces from r²SCAN+rVV10", "program": "The DFT code, phono3py 4.13 and FourPhonon 1.3, with our own scripts for the force constants", "known_error": "In our tests near 300 K, some in PBEsol, crystals that were too anharmonic for this method or had imaginary modes came out at 0.3 to 4 times the measured value."}, "notes": ["The crystal is taken as perfectly ordered, and any mixing of its elements on one kind of site, as in a solid solution, would usually lower the conductivity, and greatly if their masses differ widely.", "An element's sites are numbered in the order in which the structure lists them.", "Wavevectors q are in the reciprocal axes of the conventional cell.", "The values leave out spin–orbit coupling."], "caution": "Some of these results are doubtful; see the notes after them.", "values": {"conductivity_W_per_m_K": null}, "structure": {"cell": {"a": 8.061, "c": 23.005}, "sites": [["Y", "9d", 0.5, 0, 0.5], ["In", "9e", 0.5, 0, 0], ["Hf", "3b", 0, 0, 0.5], ["Se", "6c", 0, 0, 0.2371], ["Se", "18h", 0.1578, 0.8422, 0.5682]], "relaxed_in": "r²SCAN+rVV10", "starting_structure": "a calculated one from the Alexandria database"}, "ground_state": {"method": "r²SCAN+rVV10", "program": "dft", "energy_above_hull_meV_per_atom": 38, "magnetic_order": "none"}, "notes_on_the_results": {"notes": ["The conductivity isn't settled, since at 600 K the calculated widths of its phonons are on average 12.6% of their frequencies, and we trust this perturbation theory only up to 8%. Without four-phonon scattering, whose calculated rates are unsure once they are so high, the mean width would be 5.4%. The fitted force constants give no imaginary phonon.", "The solution itself came to 0.47 W/(m K), as a mean over directions. That and the figures below may be far off, and count as no values. In our tests, crystals that were too anharmonic mostly came out at 0.4 to 0.9 times their measured conductivities, but CuI at 4 times. The force constants were fitted to the forces in 84 randomly displaced supercells, with Born charges found by perturbation theory with r²SCAN.", "By direction, the solution came to 0.56 W/(m K) in the plane of a and b, and 0.29 along c.", "The heat capacity is 1.43 MJ/(m³ K). In displacements as large as classical thermal motion's, the cubic forces are 29% of the harmonic ones. The strongest bonds set that figure, which says little of a loosely held atom. Over all the modes, most of which carry little heat, the phonons' widths are on average 12.6% of their frequencies, and would be 5.4% without four-phonon scattering. Four-phonon collisions make 33% of the scattering of those that carry the heat.", "Half of the heat is carried by phonons below 31 cm⁻¹, and nine tenths below 172, in a spectrum that reaches 229. Half is carried by free paths of over 2.3 nm, in modes that hold 1.4% of the heat capacity. Half is carried by phonons that are faster than 1.7 km/s, and half by those that live longer than 1.5 ps. These medians follow whichever modes still carry the heat, so more scattering can raise them.", "By frequency, in steps of 20 cm⁻¹ from zero, the shares of the heat are 27, 27, 10, 4, 4, 6, 4, 6, 4 and 5%, with 3% above 200. By branch, counted from the lowest at each wavevector, the first 6 carry 24, 19, 10, 1, 1 and 1%, and the other 39 together 44%.", "These are the 8 modes with the largest shares of the heat on this mesh of 441 wavevectors, each with its number of equivalent wavevectors, its frequency, speed and lifetime, and their joint share: branch 2 at q = (1/7, 0, 0), ×6, 16 cm⁻¹, 2.3 km/s, 12 ps, 6.9%; branch 1 at q = (0, 1/7, 1/3), ×6, 15 cm⁻¹, 1.9 km/s, 23 ps, 6.7%; branch 3 at q = (1/7, 0, 0), ×6, 26 cm⁻¹, 3.6 km/s, 3.4 ps, 4.8%; branch 2 at q = (0, 1/7, 1/3), ×6, 15 cm⁻¹, 1.8 km/s, 11 ps, 2.8%; branch 1 at q = (1/7, 0, 0), ×6, 13 cm⁻¹, 1.9 km/s, 6.1 ps, 2.4%; branch 3 at q = (0, 0, 1/3), ×2, 16 cm⁻¹, 3.3 km/s, 9.0 ps, 2.4%; branch 1 at q = (1/7, 0, 1/3), ×6, 18 cm⁻¹, 2.0 km/s, 6.6 ps, 2.2%; branch 2 at q = (1/7, 0, 1/3), ×6, 21 cm⁻¹, 2.3 km/s, 4.2 ps, 1.9%. The modes nearest Γ also stand for the longer waves that the mesh misses, so their shares, and those of the lowest frequencies, depend on the mesh. The four-phonon rates are sampled at random, so the lifetime and share of a mode that is scattered mostly that way can be far off.", "It would be 42% higher without four-phonon scattering, the same with one isotope of each element, and the same by relaxation times. Tunnelling between modes gives 47% of it, or 0.22 W/(m K), which is left out of the shares of the heat above. Our own correction for the longest sound waves, which phono3py's mesh samples poorly, gives 7% of the conductivity. In grains of 100 nm, whose walls scatter every phonon, it is 0.45 W/(m K), or 96% as much. That includes 0.22 W/(m K) of tunnelling, which was calculated again with the walls' scattering added to the modes' widths. Of the heat in those grains, tunnelling aside, half is carried below 42 cm⁻¹ and nine tenths below 175, and the lowest three branches carry 49%. With tunnelling, the conductivity within such a grain is 0.53 W/(m K) along a, 0.53 along b and 0.28 along c. Tunnelling isn't calculated again for the mean values without four-phonon scattering and with one isotope of each element, but is held at 0.22 W/(m K).", "By the fitted force constants, the lowest optical mode at Γ is 36 cm⁻¹, moving the atoms mostly perpendicular to c, with 96% of its kinetic energy on In; and the lowest mode of the waves that double the cell, at q = (0, 1/2, 1), is 22 cm⁻¹, with 43% of its kinetic energy on In, 37% on Se (24% on Se2 and 13% on Se1) and 20% on Y. Under 40 cm⁻¹ the fit can be off by tens of cm⁻¹, and can hide a weak instability. A mode can be low because its atoms are heavy, so these shares needn't show which atom is held most loosely.", "At 600 K its phonons are strongly damped. Heat then also shifts their frequencies, which is left out, and can change the value by a third or more.", "A separate calculation of its harmonic spectrum, by frozen waves, found no imaginary mode at its own wavevectors.", "The remaining notes are on the crystal's structure and ground state.", "In r²SCAN+rVV10, a gap as narrow as this crystal's is often half the real one, or less."]}, "run_times": {"this_property": ["Drawing of randomly displaced supercells: 1 s on 4 vCPUs (AMD EPYC).", "r²SCAN+rVV10 single point, 88 runs: from 9 s (45 atoms, 4 k-points) to 58 s (75 atoms, 2×2×2 k-mesh) on 16 vCPUs (AMD EPYC), summing to 32 min.", "r²SCAN DFPT permittivity and Born charges with their ground state (15 atoms, 108 k-points, further k-points of its own for the field's response): 92 s on 16 vCPUs (AMD EPYC).", "phono3py and FourPhonon, phonon Boltzmann transport with three-phonon scattering and randomly sampled four-phonon processes, after a fit of force constants to given forces (15 atoms, 441 three-phonon q-points): 2.7 min on 16 vCPUs (AMD EPYC).", "Together these used 9.7 vCPU-hours."]}}